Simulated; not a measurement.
{"material": "amorphous C₅₇Si₂₈O₁₀H₅ at 2.458 g/cm³", "nominal_atomic_percent": {"C": 57.0, "H": 5.0, "O": 10.0, "Si": 28.0}, "how_its_cells_were_made": "Learned potentials (NEPs) cooled 6 melts of about 104 atoms (starting temperature 4000 K) at 35 to 560 K/ps, at the stated density. Of several coolings of each, the amorphous one of lowest energy was annealed by the learned potential PET-MAD. The amorphous ones were 5 from NEP89. VASP, in r²SCAN+rVV10 without spin, then relaxed each glass's atoms at 0 K. Springs hindered gas molecules from forming while it was hot, and O from bonding to C or H. The density is an input. So fast a quench leaves far more dangling bonds than a real film has, and the composition may really crystallise or unmix.", "remarks": ["Some of these results are doubtful; see the notes after them."], "cell": "Number 2 of 5. One cell's values scatter about the glass's.", "atoms_in_the_cell": {"C": 59, "H": 4, "O": 11, "Si": 29}, "structure": {"method": "A learned potential's quench, last relaxed in r²SCAN+rVV10 by our DFT code.", "cubic_cell_side_angstrom": 10.479, "positions_angstrom": {"C": [[3.09, 5.02, 2.35], [2.97, 8.92, 6.21], [7.81, 3.6, 4.28], [9.75, 7.06, 7.43], [10.16, 6.7, 8.85], [6.76, 0.06, 7.1], [9.97, 5.92, 5.22], [2.22, 0.43, 7.18], [4.23, 4.44, 4.53], [7.45, 7.83, 8.41], [1.96, 9.57, 6.96], [5.99, 9.87, 8.16], [6.89, 2.88, 3.28], [2.3, 7.06, 9.12], [2.92, 3.08, 8.15], [0.76, 8.95, 7.27], [8.49, 8.12, 7.35], [1.53, 2.52, 8.34], [6.12, 8.49, 8.41], [5.32, 8.95, 4.16], [8.2, 0.33, 7.29], [4.97, 7.81, 8.83], [3.24, 6.08, 8.89], [4.72, 6.37, 8.64], [6.06, 9.05, 1.0], [1.47, 7.02, 6.05], [4.44, 8.17, 3.37], [4.01, 9.87, 6.06], [6.79, 4.25, 9.2], [7.5, 0.02, 4.75], [6.85, 4.32, 7.68], [9.15, 5.95, 6.48], [4.88, 4.58, 5.72], [3.11, 5.25, 3.89], [0.5, 7.67, 6.84], [0.99, 5.85, 5.32], [0.52, 3.27, 9.03], [0.88, 6.77, 9.54], [6.3, 10.24, 0.2], [8.58, 6.63, 3.01], [7.82, 7.53, 4.09], [4.18, 4.4, 1.79], [5.2, 9.69, 5.33], [8.25, 3.03, 5.48], [3.56, 0.7, 6.61], [9.51, 6.64, 0.68], [8.48, 6.82, 1.58], [9.04, 6.36, 9.76], [0.6, 6.61, 0.6], [2.69, 7.63, 5.7], [9.5, 3.31, 8.62], [8.92, 9.54, 7.5], [0.07, 0.61, 8.23], [1.28, 1.21, 7.88], [1.68, 5.02, 4.47], [6.44, 10.35, 5.73], [4.48, 4.24, 0.35], [10.25, 9.79, 7.83], [7.76, 7.13, 9.53]], "H": [[6.84, 1.82, 3.6], [5.84, 2.14, 5.44], [3.53, 1.44, 5.79], [2.93, 3.61, 7.17]], "O": [[3.83, 0.09, 1.9], [1.81, 7.5, 3.0], [10.1, 9.07, 3.48], [2.27, 2.07, 1.06], [0.93, 9.41, 1.28], [3.18, 8.26, 0.81], [10.28, 1.24, 5.09], [8.56, 3.84, 0.92], [8.84, 9.92, 1.16], [2.18, 1.3, 3.62], [10.29, 1.04, 2.5]], "Si": [[4.37, 1.9, 7.96], [3.22, 1.54, 2.33], [10.13, 9.96, 2.11], [8.53, 4.39, 9.83], [7.93, 0.61, 0.39], [4.88, 0.17, 9.45], [7.04, 9.16, 3.59], [8.68, 1.16, 5.57], [4.91, 3.29, 3.15], [5.78, 3.0, 10.26], [7.56, 7.04, 5.93], [5.68, 5.53, 10.08], [1.61, 7.95, 1.47], [0.6, 1.75, 3.74], [5.68, 5.74, 6.98], [3.08, 4.34, 9.52], [0.52, 4.05, 3.37], [8.99, 1.45, 8.77], [4.42, 9.03, 1.82], [5.79, 3.15, 6.55], [6.86, 7.3, 0.67], [1.38, 5.05, 1.51], [7.45, 2.67, 1.44], [3.15, 7.16, 4.0], [8.64, 4.16, 7.01], [9.0, 5.01, 3.81], [1.42, 3.27, 0.18], [9.67, 7.61, 4.13], [3.43, 8.61, 9.46]]}}, "density": {"method": "It's an input.", "g_per_cm3": 2.46}, "pressure": {"method": "The static pressure at that density, in r²SCAN+rVV10 by our DFT code.", "known_error": "It was within 1.5 GPa of VASP's in 19 films. It depends on the quench, and isn't a prediction of a deposited film's stress.", "gpa": -1.8}, "thermal_conductivity": {"method": "Calculated by the harmonic theory of Allen and Feldman, in r²SCAN+rVV10 without spin, by our plane-wave PAW DFT code. That relaxed the cell's atoms again at its volume, to 0.003 eV/Å, and found its force constants by perturbation theory, at 500 eV and the k-point (¼, ¼, ¼). They were interpolated to 4×4×4 wavevectors. The long-ranged forces of the Born charges are left out in this cell, where the filled and empty levels at that k-point, which may be a defect's, lie within 0.5 eV, and the levels there are smeared by 0.05 eV. A mode's diffusivity sums its couplings to the others by the heat flux, and we gave that sum's delta function a Gaussian's standard deviation of 1.9 meV, which is four spacings of the lower half of the modes. The modes have Bose–Einstein statistics, and the structure is frozen at every temperature. Anharmonicity, the long free paths of sound waves, any electrons' heat and a film's interfaces are left out.", "known_error": "It failed its check, and can read far too low. For 17 films of silicon nitride, silicon and carbon at room temperature, it gave a median 0.7 of the measured value, and 0.4 to 1.0 for eight in ten. It told them apart no better than one constant does. Hydrogenated silicon came out at a third of the measured value, and a bulk diamond-like carbon at under a tenth. Three carbon films read 0.8 to 1.5 at room temperature, and 0.4 to 0.9 at 100 K.", "cautions": ["Some of these results are doubtful; see the notes after them."], "at_300_k_w_per_m_k": 0.988, "along_x_y_and_z_at_300_k_w_per_m_k": [1.18, 0.914, 0.868], "by_temperature_w_per_m_k": {"100 K": 0.388, "150 K": 0.611, "200 K": 0.778, "250 K": 0.899, "300 K": 0.988, "400 K": 1.1, "500 K": 1.17, "600 K": 1.21}, "notes_on_the_results": {"cautions": ["In this cell, halving or doubling the Gaussian changes the value at 100 K by 10%."]}}, "notes_on_the_results": {"remarks": ["1 of the 6 melts ended with crystallites or stacked layers, and is left out."]}, "run_times": ["r²SCAN+rVV10 relaxation, perturbation theory and Allen–Feldman sums in our DFT code (103 atoms): 478 s on 16 vCPUs (AMD EPYC)."]}